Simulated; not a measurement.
{"formula": "Co3Rh4", "space_group": "I4/mmm", "property": "electric field gradients and quadrupole couplings", "method": {"name": "r²SCAN", "program": "dft", "known_error": "In our tests on 74 crystals, none a known magnet or with a U, 83 quadrupole couplings lay typically 10% from the measured ones, but small ones can be far off, and in four salts with nearly degenerate d orbitals Fe's Mössbauer splittings were mostly 1.6 to 3 times too large."}, "notes": ["The gradients are for atoms at rest. Vzz is the tensor's principal value of largest size. A coupling is the size of eQVzz/h, for the isotope's tabulated quadrupole moment Q (Stone, IAEA, INDC(NDS)-0833, 2021). A site's number counts its element's sites in the structure's order.", "The gradients are those of the magnetic state, whose order, uneven filling of the orbitals or slight distortion can give a site a gradient or an asymmetry that the structure's symmetry forbids. Where it makes a site's atoms differ, the largest is given. An NQR line leaves out the hyperfine field of that order, which would split it.", "The remaining notes are on the crystal's structure and ground state.", "r²SCAN puts the magnetic metals Cr, Fe and Co too low in energy beside many of their compounds, so one that has been made can seem unstable, most of all where that element is among its competing phases.", "r²SCAN can give a metal moments that are too large, or that the real one lacks, and can choose the wrong order."], "caution": "Some of these results are doubtful; see the notes after them.", "structure": {"cell": {"a": 2.718, "c": 24.344}, "sites": [["Co", "2a", 0, 0, 0], ["Co", "4e", 0, 0, 0.2792], ["Rh", "4e", 0, 0, 0.151], ["Rh", "4e", 0, 0, 0.4296]], "relaxed_in": "r²SCAN", "starting_structure": "a calculated one from the Alexandria database"}, "values": {"sites": {"Co1": {"Vzz_1e21_V_per_m2": 1.7, "asymmetry": 0.0, "Vzz_axis": "along c", "isotope": "59Co", "quadrupole_coupling_size_MHz": 17.2, "highest_NQR_line_MHz": 3.69}, "Co2": {"Vzz_1e21_V_per_m2": 1.72, "asymmetry": 0.0, "Vzz_axis": "along c", "isotope": "59Co", "quadrupole_coupling_size_MHz": 17.5, "highest_NQR_line_MHz": 3.75}, "Rh1": {"Vzz_1e21_V_per_m2": 1.06, "asymmetry": 0.0}, "Rh2": {"Vzz_1e21_V_per_m2": 0.63, "asymmetry": 0.0}}}, "ground_state": {"method": "r²SCAN", "program": "dft", "energy_above_hull_meV_per_atom": 60, "magnetic_order": "ferromagnetic"}, "notes_on_the_results": {"notes": ["By Löwdin's projections, Co1's d orbitals hold 7.56 electrons, and dxy + dx²−y² − (dxz + dyz)/2 − dz² is +0.09, with z along the axis of Vzz; Co2's d orbitals hold 7.64 electrons, and dxy + dx²−y² − (dxz + dyz)/2 − dz² is +0.06, with z along the axis of Vzz. These counts move charge from anions to cations, so they compare only between sites with like neighbours, and to about 0.03 electron. A positive imbalance makes Vzz more positive, but uneven p orbitals, which aren't counted, often outweigh it.", "At Rh1 and Rh2, a coarser mesh of k-points may change the gradient by up to a quarter, or by 0.04 × 10²¹ V/m² where it is small.", "The remaining notes are on the crystal's structure and ground state.", "The ground state leaves out spin–orbit coupling, which is strong on Rh, and can change or remove the moments, and with them the order and any gap."]}, "run_times": {"this_property": ["r²SCAN single point with electric field gradients, 2 runs (7 atoms, spin-polarised): 55 s (2,187 k-points) and 1.9 min (4,608 k-points) on 16 vCPUs (Intel Xeon).", "r²SCAN single point (7 atoms, 968 k-points, spin-polarised): 2.0 min on 4 vCPUs (Intel Xeon).", "Together these used 53 vCPU-minutes."]}}